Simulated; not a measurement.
{"formula": "Na2Al2SiS6", "space_group": "Cc", "property": "electric field gradients and quadrupole couplings", "method": {"name": "r²SCAN", "program": "dft", "known_error": "In our tests on 74 crystals, 83 quadrupole couplings of various elements lay typically 10% from the measured ones, and within 25% four times in five, though small ones can be far off."}, "notes": ["The gradients are for atoms at rest. Vzz is the tensor's principal value of largest size. A coupling is the size of eQVzz/h, for the isotope's tabulated quadrupole moment Q (Stone, IAEA, INDC(NDS)-0833, 2021). A site's number counts its element's sites in the structure's order.", "The remaining notes are on the crystal's structure and ground state.", "The gap in r²SCAN is typically 20 to 30% too narrow, by our tests."], "caution": "Some of these results are doubtful; see the notes after them.", "structure": {"cell": {"a": 11.3, "b": 7.994, "c": 11.666, "beta": 106.29}, "sites": [["Na", "4a", 0, 0.0573, 0], ["Na", "4a", 0.2185, 0.2698, 0.6831], ["Al", "4a", 0.0487, 0.4293, 0.3122], ["Al", "4a", 0.3712, 0.047, 0.0135], ["Si", "4a", 0.3067, 0.2163, 0.26], ["S", "4a", 0.0029, 0.2913, 0.8121], ["S", "4a", 0.0219, 0.299, 0.4736], ["S", "4a", 0.2294, 0.0193, 0.3363], ["S", "4a", 0.2377, 0.216, 0.0726], ["S", "4a", 0.2562, 0.447, 0.3282], ["S", "4a", 0.4354, 0.175, 0.6353]], "relaxed_in": "r²SCAN", "starting_structure": "a guess, made by putting other elements into another crystal's structure, and relaxing or resizing it with learned potentials"}, "values": {"sites": {"Na1": {"Vzz_1e21_V_per_m2": -0.78, "asymmetry": 0.96, "isotope": "23Na", "quadrupole_coupling_size_MHz": 1.95, "highest_NQR_line_MHz": 1.12}, "Na2": {"Vzz_1e21_V_per_m2": -0.49, "asymmetry": 0.75, "isotope": "23Na", "quadrupole_coupling_size_MHz": 1.22, "highest_NQR_line_MHz": 0.667}, "Al1": {"Vzz_1e21_V_per_m2": -1.34, "asymmetry": 0.75, "Vzz_axis": "at 27° to its shortest bond (to S)", "isotope": "27Al", "quadrupole_coupling_size_MHz": 4.74, "highest_NQR_line_MHz": 1.31}, "Al2": {"Vzz_1e21_V_per_m2": 1.43, "asymmetry": 0.34, "Vzz_axis": "at 79° to its shortest bond (to S)", "isotope": "27Al", "quadrupole_coupling_size_MHz": 5.08, "highest_NQR_line_MHz": 1.49}, "Si": {"Vzz_1e21_V_per_m2": -1.08, "asymmetry": 0.52}, "S1": {"Vzz_1e21_V_per_m2": 10.5, "asymmetry": 0.85, "isotope": "33S", "quadrupole_coupling_size_MHz": 17.6, "highest_NQR_line_MHz": 9.78}, "S2": {"Vzz_1e21_V_per_m2": -7.82, "asymmetry": 0.53, "isotope": "33S", "quadrupole_coupling_size_MHz": 13.1, "highest_NQR_line_MHz": 6.86}, "S3": {"Vzz_1e21_V_per_m2": 9.79, "asymmetry": 0.95, "isotope": "33S", "quadrupole_coupling_size_MHz": 16.4, "highest_NQR_line_MHz": 9.37}, "S4": {"Vzz_1e21_V_per_m2": 9.93, "asymmetry": 0.78, "isotope": "33S", "quadrupole_coupling_size_MHz": 16.7, "highest_NQR_line_MHz": 9.14}, "S5": {"Vzz_1e21_V_per_m2": 10.5, "asymmetry": 0.95, "isotope": "33S", "quadrupole_coupling_size_MHz": 17.7, "highest_NQR_line_MHz": 10.1}, "S6": {"Vzz_1e21_V_per_m2": -7.69, "asymmetry": 0.88, "isotope": "33S", "quadrupole_coupling_size_MHz": 12.9, "highest_NQR_line_MHz": 7.25}}}, "ground_state": {"method": "r²SCAN", "program": "dft", "energy_above_hull_meV_per_atom": 0, "magnetic_order": "none"}, "notes_on_the_results": {"notes": ["By Löwdin's projections, Al1's p orbital along the axis of Vzz holds 0.55 electrons, and the two across it 0.52 each on average; Al2's p orbital along the axis of Vzz holds 0.49 electrons, and the two across it 0.56 each on average. These counts move charge from anions to cations, so they compare only between sites with like neighbours, and to about 0.03 electron. In our tests an imbalance of under 0.2 electron followed the gradient poorly.", "Where the asymmetry is near 1, Vzz's sign and axis say little."]}, "run_times": {"this_property": ["r²SCAN single point with electric field gradients (22 atoms, 96 k-points): 12 s on 16 vCPUs (Intel Xeon).", "r²SCAN single point (22 atoms, 96 k-points): 18 s on 16 vCPUs (AMD EPYC).", "Together these used 8.0 vCPU-minutes."]}}